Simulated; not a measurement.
{"formula": "La2Ni4SnAs3", "space_group": "P-4m2", "property": "Mössbauer parameters", "of": {"nucleus": "119Sn"}, "method": {"name": "r²SCAN", "program": "dft", "known_error": "In our tests its isomer shifts missed 27 measured ones by 0.12 mm/s on average, and its splittings were typically a quarter off, and too large for tin(II)."}, "notes": ["The parameters are for atoms at rest. Velocities are for the γ ray of 23.87 keV. The splitting has the sign of eQVzz, for the excited level's tabulated quadrupole moment Q of −132 mb (Stone, IAEA, INDC(NDS)-0833, 2021).", "The isomer shift is against CaSnO₃ or SnO₂, from the density at the nucleus by a straight line that is fitted to the measured shifts of 27 sites. How well it ranks similar crystals hasn't been tested.", "Spin–orbit coupling is left out, which can move the gradients at and beside Sn. In our tests it moved some heavy elements' by next to nothing, and Bi's in Bi₂Se₃ by over half."], "values": {"sites": {"Sn": {"isomer_shift_mm_per_s": 1.95, "quadrupole_splitting_mm_per_s": 1.86, "Vzz_1e21_V_per_m2": -22.4, "asymmetry": 0, "Vzz_axis": "along c"}}}, "structure": {"cell": {"a": 4.242, "c": 9.869}, "sites": [["La", "2g", 0, 0.5, 0.2337], ["Ni", "1a", 0, 0, 0], ["Ni", "1b", 0.5, 0.5, 0], ["Ni", "2g", 0, 0.5, 0.6355], ["Sn", "1c", 0.5, 0.5, 0.5], ["As", "1d", 0, 0, 0.5], ["As", "2g", 0, 0.5, 0.8766]], "relaxed_in": "r²SCAN", "starting_structure": "a calculated one from the Alexandria database"}, "ground_state": {"method": "r²SCAN", "program": "dft", "energy_above_hull_meV_per_atom": 71, "magnetic_order": "none"}, "notes_on_the_results": {"notes": ["By Löwdin's projections, Sn's valence shell holds 1.44 s and 2.82 p electrons, of which the p orbital along the axis of Vzz holds 1.13 electrons, and the two across it 0.84 each on average. These counts move charge from anions to cations, so they compare only between sites with like neighbours, and to about 0.03 electron. In our tests such counts followed large changes of a gradient, but not always those of about 10%. In a few test crystals an s electron was worth about +3.6 mm/s of shift, and a p electron −0.4."]}, "run_times": {"this_property": ["r²SCAN single point with electric field gradients (10 atoms, 2,250 k-points): 53 s on 16 vCPUs (Intel Xeon).", "r²SCAN single point with electric field gradients (10 atoms, 1,024 k-points): 2.2 min on 4 vCPUs (Intel Xeon).", "r²SCAN single point (10 atoms, 486 k-points): 96 s on 4 vCPUs (Intel Xeon).", "Together these used 29 vCPU-minutes."]}}